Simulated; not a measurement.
{"step": "Al(Me-amd)(C2H5)* → Al(C2H5)* + Me-amd*", "abbreviations": {"Me-amd": "N,N'-dimethylacetamidinate, C4H9N2"}, "face": "CoAl(110)", "about": "Part of a network of reactions for the thermal atomic layer deposition of CoAl on itself. The slab was cut from the crystal at rev-vdW-DF2's lattice (a = 2.839 Å), and is 6.2 Å thick, with its lowest 50% of atoms held and Al and Co outermost. It's the face that NiAl and RhAl have lowest in rev-vdW-DF2, and its surface energy is 5% above that of CoAl's own lowest, (210), at the middle of the film's range of chemical potentials. In rev-vdW-DF2's tests of this slab with Cl, CO and an adatom, a finer k-mesh than the energies' moved an energy of adsorption by up to 0.02 eV (0.8%), a wider cell (where the site was the same) by 0.006 eV (0.3%), and more held layers by 0.04 eV (1.9%), where the percentages are of those energies' mean size. The clean slab has no moment in rev-vdW-DF2, but r²SCAN+rVV10 has a magnetic state that is 41 meV an atom lower, which isn't used.", "method": "Plane-wave PAW DFT in our DFT code. rev-vdW-DF2 made the structures and vibrations, from starts that learned potentials proposed, and r²SCAN+rVV10, optB88-vdW and RPBE are single points on those structures. optB88-vdW is close kin to rev-vdW-DF2, so their agreement shows little, and RPBE has no dispersion, so it binds large fragments too weakly. A star marks what is adsorbed. Each fragment is alone in its cell on a clean face, where a film that grows is crowded and rough. Energies are electronic, with no zero-point energy unless they say so. The slab is Al32Co32, with its lowest 32 atoms held, in a cell of 0.91 nm² by 25 Å, with a dipole correction. Its k-mesh is 2×2 shifted for structures and 3×3 shifted for energies, which are extrapolated from a Gaussian smearing of 0.2 eV. Each energy had a search for lower electronic states. rev-vdW-DF2's also tested for a magnet, and the other methods have spin only where it found one. Wavenumbers are with the slab held still, so by the reduced mass the stretch of a bond to one of its atoms is too low, by up to about half where that atom is much the lighter. Reactants and products are each at their lowest found, and apart, from runs that aren't among those timed here. Atoms count as bonded within 1.22 times the sum of their covalent radii plus 0.1 Å, and hollows of different stacking aren't told apart.", "search": "The learned potential PET-MAD began 32 scans, and refined the lowest, which it also tried at 24 other places. Another learned potential climbed from 32 copies of the lowest tops. DFT tried 3 of the lowest paths, and a lower one may exist. Moves between sites and conformers are taken to be faster than the step. One calculator jumped between all these structures, which is the likely cause of any warning on its trajectory's energy.", "known_errors": ["Against 15 barriers of small molecules on Ru, Rh, Ir and NiAl, derived from measurements (three are those of functionals that match molecular beams, one of them RPBE), the mean absolute error was 0.41 eV (46% of the mean size) in rev-vdW-DF2, 0.50 (55%) in r²SCAN+rVV10, 0.35 (39%) in optB88-vdW and 0.16 (18%) in RPBE. On average rev-vdW-DF2 put the 7 from the gas 0.56 eV (77%) too low, the 5 splittings on the surface 0.29 eV (31%) too low and the 3 recombinations 0.28 eV (22%) too high. In rev-vdW-DF2, 29 differences between them of over 0.2 eV (0.87 on average) were 58% off, and 86% had the right sign. So rev-vdW-DF2 missed our pass mark (0.2 eV and 25%, with differences under 50% off and 85% right in sign). RPBE met it. Trends between faces are barely tested. No measured case had a halogen, a precursor or a large ligand, or was on Mo or a silicide.", "In all 26 whole reactions that were checked against tabulated enthalpies (of metal halides, carbonyls and RuO₄), all four methods put the way from the gaseous precursor to the film too far uphill, by a mean 1.6 to 1.9 eV a molecule (47% to 57% of the mean size). Their spread doesn't show this error, and how it's shared among the steps is unknown.", "A random 162 steps were searched again on PET-MAD alone, about three times as hard and from another seed. In rev-vdW-DF2 its top was over 0.1 eV lower (about 14% of a typical barrier) in 24, and that much higher in 11. Only 10 of the lower ones were converged saddles that lead to the products, and those were at most 0.5 eV lower.", "As a test of the program alone, VASP made r²SCAN+rVV10 single points on the same structures for 1099 steps of smaller fragments without spin. Its barriers differed from our DFT code's by a mean 0.004 eV (0.6% of their mean size), and by at most 0.03."], "outcome": "The top is a saddle that was converged on DFT's forces, with a negative curvature along its mode. DFT relaxations from its two sides gave the structures before and after it. Those could stop at 0.05 eV/Å, so either may be a shelf and no true minimum.", "top_above_the_reactants_eV": {"rev-vdW-DF2": 0.18, "r²SCAN+rVV10": 0.17, "optB88-vdW": 0.23, "RPBE": 0.28, "range": "0.11 eV, 51% of their mean size (0.06 eV without RPBE)"}, "reaction_energy_eV": {"rev-vdW-DF2": -0.19, "r²SCAN+rVV10": -0.29, "optB88-vdW": -0.06, "RPBE": -0.29, "range": "0.23 eV, 111% of their mean size (0.23 eV without RPBE)", "signs": "agree"}, "rates": {"about": "By transition-state theory, at kT/h over the highest in free energy of the top and the two sides, with no tunnelling, diffusion or count of equivalent paths. Where two fragments meet, a constant is per site, and is to be multiplied by both coverages. The adsorbate's atoms vibrate harmonically on a rigid slab, with imaginary modes and those under 50 cm⁻¹ raised to that, which understates the entropy of what is loosely bound.", "°C": [200, 300, 400], "forward": {"rev-vdW-DF2_zero_point_change_to_the_top_eV": 0.0, "rev-vdW-DF2_prefactor_over_the_top_at_300_°C_per_s": "5.7e+11", "log10_rate_constant_per_s": {"rev-vdW-DF2": [9.9, 10.2, 10.4], "r²SCAN+rVV10": [10.0, 10.3, 10.5], "optB88-vdW": [9.3, 9.7, 10.0], "RPBE": [8.7, 9.2, 9.6], "range": [1.3, 1.1, 0.9], "range_without_RPBE": [0.7, 0.6, 0.5]}}, "backward": {"rev-vdW-DF2_zero_point_change_to_the_top_eV": -0.01, "rev-vdW-DF2_prefactor_over_the_top_at_300_°C_per_s": "6.2e+11", "log10_rate_constant_per_s": {"rev-vdW-DF2": [8.1, 8.7, 9.2], "r²SCAN+rVV10": [7.1, 7.9, 8.5], "optB88-vdW": [8.9, 9.4, 9.7], "RPBE": [5.8, 6.9, 7.6], "range": [3.1, 2.5, 2.1], "range_without_RPBE": [1.8, 1.5, 1.2]}}}, "in_rev-vdW-DF2": {"apart": {"Al(Me-amd)(C2H5)*": "Al to 2 Al and 2 Co; N to 1 Co", "Al(C2H5)*": "Al to 2 Al and 2 Co", "Me-amd*": "N to 1 Co (×2)"}, "along_the_path": {"before": {"eV_against_the_top_on_the_structures_mesh": -0.05, "parting_Al1–N13_Å": 2.17, "bonded": "Al to 2 Al and 2 Co; N to 1 Al; N to 1 Co"}, "top": {"eV_against_the_top_on_the_structures_mesh": 0.0, "parting_Al1–N13_Å": 2.65, "bonded": "Al to 2 Al and 2 Co; N to 1 Al; N to 1 Co"}, "after": {"eV_against_the_top_on_the_structures_mesh": -0.38, "parting_Al1–N13_Å": 4.09, "bonded": "Al to 2 Al and 2 Co; N to 1 Co (×2)"}}, "at_the_top": {"bonds_to_the_slab_Å": {"Al1–Co(s)": [2.32, 2.44], "Al1–Al(s)": [2.69, 2.77], "N13–Al(s)": [2.05], "N19–Co(s)": [1.97]}, "own_bonds_Å": {"Al1–C2": 1.99, "C2–C5": 1.54, "C9–N13": 1.47, "N13–C14": 1.36, "C14–C15": 1.51, "C14–N19": 1.33, "N19–C20": 1.47}, "bader_charge_e": 0.17, "bader_charges_e": {"Al1": 1.65, "C2": -0.65, "C5": 0.03, "C9": 0.3, "N13": -1.34, "C14": 0.99, "C15": 0.01, "N19": -1.12, "C20": 0.3}, "work_function_eV": {"clean": 5.0, "with_it": 3.63}, "d_band_centre_of_the_bonded_atoms_when_clean_eV": -0.72, "largest_move_of_a_slab_atom_Å": 0.17, "wavenumbers_cm-1": "35i 34 71 76 86 105 116 124 142 146 199 206 219 222 249 255 276 288 316 385 448 526 546 584 600 613 798 892 925 945 973 999 1016 1068 1087 1088 1111 1130 1157 1210 1334 1352 1360 1362 1390 1402 1403 1410 1425 1430 1438 1450 1451 1457 1493 2789 2893 2901 2904 2913 2943 2949 2962 2966 2969 2979 2982 3002 3075", "structure_Å": "Al1 0.00 0.00 1.76; C2 -0.42 0.25 3.68; H3 -0.12 -0.65 4.25; H4 0.21 1.07 4.08; C5 -1.91 0.56 3.92; H6 -2.23 1.46 3.36; H7 -2.55 -0.27 3.58; H8 -2.13 0.73 4.98; C9 2.90 -0.02 2.88; H10 2.46 0.03 3.89; H11 2.66 0.93 2.38; H12 4.00 -0.07 2.97; N13 2.37 -1.13 2.09; C14 2.41 -2.36 2.65; C15 2.75 -2.49 4.12; H16 3.69 -1.95 4.31; H17 2.90 -3.53 4.42; H18 1.97 -2.05 4.76; N19 2.20 -3.43 1.89; C20 1.90 -4.69 2.58; H21 1.25 -5.31 1.92; H22 2.81 -5.29 2.78; H23 1.34 -4.55 3.52; Al(s) -1.61 1.27 -0.10; Al(s) 1.83 -1.07 0.11; Co(s) 0.87 1.22 -0.17; Co(s) -0.71 -1.05 -0.18; Co(s) 2.51 -3.47 -0.06"}}, "run_times": ["a search for a fragment's poses with the learned potential PET-MAD (87 atoms): 1,813 s on 16 vCPUs (Intel Xeon).", "a search for a step's saddles with the learned potential PET-MAD (87 atoms): 847 s on 16 vCPUs (AMD EPYC).", "rev-vdW-DF2 search for a saddle and its ends in our DFT code, with the learned potential PET-MAD choosing the steps (87 atoms): 888 s on 16 vCPUs (Intel Xeon).", "rev-vdW-DF2 relaxation of a slab in our DFT code (64 atoms): 17 s on 16 vCPUs (AMD EPYC).", "rev-vdW-DF2 single point on a slab in our DFT code, with a search for lower electronic states, 3 runs (64 to 87 atoms): 11 to 450 s each on 16 vCPUs (AMD EPYC, Intel Xeon).", "r²SCAN+rVV10 single point on a slab in our DFT code, with a search for lower electronic states, 2 runs (64 to 87 atoms): 66 to 108 s each on 16 vCPUs (AMD EPYC).", "optB88-vdW single point on a slab in our DFT code, with a search for lower electronic states, 2 runs (64 to 87 atoms): 23 to 30 s each on 16 vCPUs (AMD EPYC).", "RPBE single point on a slab in our DFT code, with a search for lower electronic states, 2 runs (64 to 87 atoms): 18 to 32 s each on 16 vCPUs (AMD EPYC).", "searches for saddles and their ends with a learned potential, and not DFT (87 atoms): 20 s on one shared H100.", "rev-vdW-DF2 force constants of an adsorbate by finite differences in our DFT code, 4 runs (87 atoms): 265 to 730 s each on 16 vCPUs (AMD EPYC, Intel Xeon)."]}